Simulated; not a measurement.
{"formula": "Tl3CaNi2F9", "space_group": "P-3m1", "property": "refractive index and optical absorption", "method": {"name": "r²SCAN+U by independent particles, moved to HSE06's gap, without excitons, local fields, phonons or spin–orbit coupling", "program": "dft", "known_error": "We have no test on magnets, and in our tests on 54 other crystals with direct gaps over 1.2 eV, it missed the refractive index measured below the gap by 3% on average."}, "notes": ["In a magnet one shift for all transitions is crude, and those within an ion's own shell, which colour many such crystals, are missing. If p, d or f levels of Tl form a band edge, spin–orbit coupling mixes them, which can brighten a weak or forbidden transition, though not one that parity forbids.", "Spin–orbit coupling, which is left out, narrows the band gap by an estimated 0.15 eV, and may move the onsets by as much.", "The onsets share the error of HSE06's gap. In our tests on 44 magnetic insulators of 3d metals, HSE06 missed the measured gap, mostly an edge of absorption, by 0.7 eV on average, and was usually too wide.", "The remaining notes are on the crystal's structure and ground state.", "In our tests on five chlorides and bromides, the gap in r²SCAN with a U was up to 1.5 eV too narrow. We have tested no fluoride, whose gap may be several eV too narrow.", "With spin–orbit coupling a gap in r²SCAN+U is usually too narrow, so it needn't be nearer the real one than the gap without.", "r²SCAN+U can choose the wrong magnetic order, or give one to a crystal that really has none."], "values": {"refractive_index_at_long_wavelengths": 1.79, "electronic_permittivity": 3.2, "refractive_index_at_589_nm": 1.82, "birefringence_at_long_wavelengths": 0.001, "birefringence_at_589_nm": 0.001, "abbe_number": 36, "onset_of_direct_absorption_at_1_per_μm_eV": 5.24, "onset_above_band_gap_eV": 0.15, "onset_of_direct_absorption_at_10_per_μm_eV": 5.42, "direct_absorption_at_589_nm_per_μm": 0, "efficiency_of_an_ideal_solar_cell_0.5_μm_thick_by_direct_absorption_percent": 0.0}, "structure": {"cell": {"a": 5.922, "c": 7.317}, "sites": [["Tl", "1a", 0, 0, 0], ["Tl", "2d", "1/3", "2/3", 0.3193], ["Ca", "1b", 0, 0, 0.5], ["Ni", "2d", "1/3", "2/3", 0.8421], ["F", "3e", 0.5, 0, 0], ["F", "6i", 0.1748, 0.8252, 0.6828]], "relaxed_in": "r²SCAN+U (U = 2.4 eV on Ni)", "starting_structure": "a calculated one from the Alexandria database"}, "ground_state": {"method": "r²SCAN+U", "program": "dft", "energy_above_hull_meV_per_atom": 8, "magnetic_order": "antiferromagnetic"}, "notes_on_the_results": {"notes": ["Every transition is moved up by 0.81 eV, which makes the least direct gap 5.22 eV, as in HSE06. The band gap in HSE06 is 5.09 eV, and without phonons nothing is absorbed between the two.", "The transition across r²SCAN+U's least direct gap, at L, is weak: its Kane energy 2|p|²/m is 0.65 eV, as a mean over polarisations (0.68 across c and 0.59 along c). The first transition at that point whose mean Kane energy is 1 eV or more lies 0.13 eV higher.", "The polarisations' onsets lie close together: their spread, from where one reaches 1 per μm to where all do, is 0.01 eV.", "Up to 12 eV, the mean ε₂, smoothed by 0.1 eV, has peaks of 0.91 at 5.6 eV, 4.0 at 6.7 eV, 3.9 at 8.0 eV and 5.0 at 8.8 eV."]}, "run_times": {"this_property": ["HSE06 single point with band energies (15 atoms, 36 k-points, bands at 2 k-points, spin-polarised): 81 s on 16 vCPUs (Intel Xeon).", "r²SCAN+U single point with independent-particle optics (15 atoms, 240 k-points, 137 bands, k·p interpolation between the k-points, spin-polarised): 66 s on 16 vCPUs (Intel Xeon).", "r²SCAN+U single point with independent-particle optics (15 atoms, 240 k-points, 1 k-point for the optics, 42 empty bands, spin-polarised): 41 s on 16 vCPUs (Intel Xeon).", "Together these used 50 vCPU-minutes."]}}